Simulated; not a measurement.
{"material": "amorphous SiO₂/largely crystalline HfO₂ with an oxide layer of 50% Al and 50% Hg", "family": "dipole layers between amorphous silica and largely crystalline hafnia", "design": {"dopant": "Hg", "codopant": "Al", "share": 50}, "added_cations_1e14_per_cm2": {"Al": 3.63, "Hg": 3.63}, "method": "Learned potentials made this structure. NEP89 quenched the two films, and PET-MAD relaxed them, and then, with every mass set to 25 u, melted the middle of the stack at 5000 K, held it at 3200 K for 4.5 ps, cooled it to 1400 K in 9 ps and then to 100 K, and relaxed it. r²SCAN at 500 eV (PAW, Γ point, dipole correction) then relaxed it for up to 12 steps, towards 0.12 eV/Å. Atoms tagged 0 stayed where the potentials put them, and those tagged 2 moved as one body. The undoped stacks' and crystalline oxides' values were calculated beforehand in the DFT code, with the same PAW files. A threshold shift is the vacuum step of a blank, which is the same stack with a layer of HfO₂, less this stack's.", "check_against_measurements": "This method missed its check: for six elements, differences between mean shifts were 0.32 V off, where 0.25 was allowed and predicting no change gives 0.44. That supports a large change's direction, and not its size. The other quantities are unchecked. Measured with Al alone, in other stacks: +40 mV for each 10¹⁴/cm² (Suarez-Segovia et al., IEEE Electron Device Letters), and +0.12 V for 0.56 nm of its oxide (Zheng et al., IEEE Transactions on Electron Devices, 2022). No measured shift was compared for Hg.", "limits": "There is no silicon channel, gate metal or fixed charge, and the layer was put at the interface by hand. The potentials have no explicit long-range electrostatics. PET-MAD's energies favour large dipoles more than r²SCAN's do, so it probably exaggerates differences between layers. The slab's free faces can set its gap. The melt's height is fixed by an assumed volume for each oxide, which the added thickness mostly repeats.", "note": "This is one small glass. Its step scatters from glass to glass by 0.6 to 1.2 V, depending on the layer, so only the mean of many is a prediction. A state's shares are as the DFT code divides it among the atoms, and another division would give other shares.", "zero_of_the_shifts": "The blank only adds HfO₂ to HfO₂, which should shift nothing, yet its vacuum step lies 0.26 ± 0.05 V from that of the stack with no layer, for an unknown cause. So the zero of these shifts is unsure by about that much, and those from the blank were mostly more negative than the measured ones.", "threshold_shift_of_all_cells_V": {"mean": -0.323, "standard_error": 0.075, "cells": 103, "mean_from_the_stack_with_no_layer": -0.052}, "r2SCAN": {"vacuum_step_hafnia_less_silica_eV": -1.729, "slab_gap_eV": 1.324, "highest_filled_state_shares": {"O": 0.93, "Si": 0.01, "Hf": 0.02, "Al": 0.01, "Hg": 0.02}, "lowest_empty_state_shares": {"O": 0.46, "Si": 0.02, "Hf": 0.0, "Al": 0.01, "Hg": 0.51}, "threshold_shift_V": 1.182, "largest_force_left_eV_per_angstrom": 1.795, "dopants": {"Al": {"effective_coordination_number": 4.33, "oxygen_bond_angstrom": 1.784, "share_of_its_oxygens_on_Si": 0.47, "share_of_its_oxygens_on_Hf": 0.59}, "Hg": {"effective_coordination_number": 2.06, "oxygen_bond_angstrom": 2.038, "share_of_its_oxygens_on_Si": 0.62, "share_of_its_oxygens_on_Hf": 0.38}}, "Si_O_Si_bridges": 42, "oxygens_on_one_Si": 12, "O_O_bonds": 0}, "structure_from_the_learned_potentials": {"cell_angstrom": [10.5, 10.5, 29.0], "elements": "O O Si Si O O O O O Si O O O Si Si Si O O Si O Si O O Si O Si O Si O O O O O O O Si Si O Si O Si Si Si O O O Si Si O Si O O O O Si O O Si O O O O O O Si O O O O O Si O Hf O O O O Hf Hf Hf O O O O O Hf O Hf O Hf O O O O Hf Hf O O Hf O O O Hf Hf Hf O O O O Hf O O Hf O O Hf Hf O O O O O O O O Hf O Hf O O O O Hf O O O Hf Hf O Hf O O Hf O O Al O Hg O Hg O Al O O O O O Al Hg Hg Al O", "tags": "010111000101001111101011001110110110000000100001010000011011101101010011221212221111212121112222121211121222112221121122122111121112122122211212111111111111111111", "positions_angstrom": [[4.548, 9.423, 6.326], [9.922, 3.798, 9.169], [1.286, 8.733, 8.935], [2.398, 1.886, 9.341], [4.257, 10.364, 14.858], [6.38, 2.541, 12.131], [8.358, 1.677, 8.496], [8.595, 7.397, 7.789], [8.01, 4.345, 7.601], [4.336, 5.754, 10.286], [7.079, 8.586, 5.836], [7.877, 3.904, 10.637], [4.397, 6.359, 8.713], [4.321, 5.8, 7.216], [7.502, 1.357, 12.445], [3.246, 9.986, 16.0], [8.838, 8.759, 9.972], [5.62, 8.419, 13.505], [9.316, 4.64, 10.4], [0.946, 1.65, 8.478], [9.357, 7.422, 9.235], [2.76, 8.645, 8.247], [6.183, 1.859, 9.749], [1.885, 4.525, 14.394], [8.089, 6.135, 5.61], [7.242, 4.876, 6.257], [6.407, 8.86, 11.041], [6.383, 3.215, 10.669], [6.476, 1.981, 17.961], [6.336, 0.711, 5.354], [3.79, 9.208, 11.704], [2.775, 5.476, 10.683], [6.229, 2.314, 7.393], [6.792, 0.472, 13.528], [2.955, 0.726, 10.279], [0.662, 1.818, 6.867], [0.393, 9.435, 6.26], [3.767, 2.085, 8.328], [6.037, 2.273, 5.796], [2.039, 2.406, 6.291], [8.977, 3.139, 8.065], [6.831, 1.205, 8.394], [2.473, 10.1, 11.355], [0.237, 0.528, 5.961], [6.647, 10.227, 7.773], [4.456, 2.57, 5.655], [3.451, 2.866, 6.91], [7.974, 9.265, 11.269], [1.895, 8.942, 5.818], [1.741, 4.357, 11.296], [9.952, 2.892, 6.782], [6.951, 3.549, 5.284], [3.434, 4.455, 7.193], [9.718, 8.455, 5.667], [8.378, 7.651, 6.202], [5.252, 4.368, 10.38], [2.037, 3.116, 10.305], [3.227, 8.516, 6.673], [7.99, 0.396, 11.21], [0.134, 4.716, 11.357], [1.683, 0.245, 12.58], [3.613, 6.975, 6.346], [2.728, 5.876, 14.707], [4.886, 6.824, 11.365], [6.135, 9.835, 6.276], [8.866, 6.151, 10.08], [0.512, 7.299, 9.112], [8.704, 8.645, 12.555], [0.296, 9.447, 7.873], [5.799, 5.492, 6.65], [5.156, 8.342, 11.95], [1.408, 9.275, 10.424], [1.412, 0.118, 22.186], [5.247, 8.873, 21.707], [3.092, 8.315, 16.214], [0.044, 0.122, 23.659], [6.055, 7.096, 20.016], [9.249, 1.868, 23.286], [1.411, 7.119, 22.185], [9.249, 8.867, 23.289], [1.041, 7.058, 19.894], [8.606, 3.983, 16.3], [6.416, 0.134, 19.938], [1.252, 8.334, 13.798], [5.292, 7.122, 23.665], [7.62, 7.153, 18.177], [8.104, 0.118, 23.714], [5.099, 5.263, 19.487], [2.524, 1.868, 21.902], [10.496, 5.182, 19.588], [9.904, 10.349, 14.868], [4.05, 3.432, 18.962], [0.045, 7.121, 23.66], [8.104, 3.619, 23.713], [3.996, 8.867, 23.29], [6.661, 7.119, 22.191], [0.298, 4.855, 14.736], [10.497, 5.374, 21.702], [10.472, 0.049, 16.751], [7.772, 1.869, 21.903], [8.828, 7.493, 19.694], [3.678, 6.091, 18.451], [7.772, 3.598, 18.086], [1.412, 3.619, 22.185], [5.06, 9.034, 19.627], [8.103, 7.118, 23.716], [5.292, 0.12, 23.664], [7.773, 5.37, 21.902], [6.509, 5.307, 18.048], [5.193, 1.866, 19.588], [7.775, 8.868, 21.903], [5.293, 3.62, 23.665], [3.996, 5.368, 23.291], [0.81, 7.223, 16.3], [9.072, 1.428, 17.482], [3.997, 1.867, 23.292], [7.433, 0.07, 17.733], [8.997, 5.483, 18.221], [10.497, 8.873, 21.702], [5.246, 5.373, 21.708], [9.17, 0.221, 19.842], [0.044, 3.62, 23.658], [2.851, 3.619, 23.713], [8.413, 6.998, 16.233], [1.044, 9.21, 18.059], [10.417, 1.771, 19.527], [1.224, 0.069, 20.171], [6.661, 0.118, 22.192], [1.006, 5.314, 17.857], [1.166, 1.302, 18.02], [9.157, 3.4, 19.496], [2.852, 0.118, 23.714], [2.129, 7.262, 18.002], [10.497, 1.873, 21.7], [2.525, 8.869, 21.899], [3.876, 0.398, 19.857], [9.248, 5.368, 23.287], [6.66, 3.619, 22.191], [5.245, 1.874, 21.707], [10.03, 5.682, 16.379], [6.39, 3.602, 20.083], [2.851, 7.118, 23.712], [10.13, 9.012, 19.592], [2.524, 5.369, 21.901], [2.102, 4.081, 12.844], [5.87, 9.919, 14.491], [1.123, 3.576, 20.098], [8.496, 8.19, 14.501], [9.034, 9.25, 17.676], [3.029, 3.39, 17.181], [2.329, 3.274, 15.332], [0.917, 10.014, 13.953], [8.9, 2.084, 12.87], [3.224, 8.624, 19.088], [6.864, 10.099, 15.974], [1.74, 10.478, 15.55], [6.345, 8.749, 18.108], [2.437, 10.395, 18.794], [8.746, 2.959, 14.598], [5.634, 5.142, 14.596], [2.037, 7.447, 14.997], [3.581, 0.164, 17.414]]}, "structure_after_r2SCAN": {"cell_angstrom": [10.5, 10.5, 29.0], "elements": "O O Si Si O O O O O Si O O O Si Si Si O O Si O Si O O Si O Si O Si O O O O O O O Si Si O Si O Si Si Si O O O Si Si O Si O O O O Si O O Si O O O O O O Si O O O O O Si O Hf O O O O Hf Hf Hf O O O O O Hf O Hf O Hf O O O O Hf Hf O O Hf O O O Hf Hf Hf O O O O Hf O O Hf O O Hf Hf O O O O O O O O Hf O Hf O O O O Hf O O O Hf Hf O Hf O O Hf O O Al O Hg O Hg O Al O O O O O Al Hg Hg Al O", "tags": "010111000101001111101011001110110110000000100001010000011011101101010011221212221111212121112222121211121222112221121122122111121112122122211212111111111111111111", "positions_angstrom": [[4.548, 9.423, 6.326], [9.891, 3.763, 9.218], [1.286, 8.733, 8.935], [2.395, 1.861, 9.301], [4.229, 9.764, 14.902], [6.353, 2.484, 12.168], [8.358, 1.677, 8.496], [8.595, 7.397, 7.789], [8.01, 4.345, 7.601], [4.284, 5.66, 10.206], [7.079, 8.586, 5.836], [7.874, 3.89, 10.775], [4.397, 6.359, 8.713], [4.321, 5.8, 7.216], [7.313, 1.16, 12.415], [3.205, 9.436, 16.047], [8.949, 8.725, 9.994], [5.665, 8.096, 13.411], [9.299, 4.625, 10.426], [0.946, 1.65, 8.478], [9.374, 7.38, 9.2], [2.76, 8.645, 8.247], [6.186, 1.854, 9.77], [1.897, 4.036, 14.335], [8.089, 6.135, 5.61], [7.242, 4.876, 6.257], [6.502, 8.565, 10.949], [6.387, 3.194, 10.692], [6.376, 1.529, 17.957], [6.336, 0.711, 5.354], [3.925, 9.202, 11.632], [2.738, 5.422, 10.67], [6.229, 2.314, 7.393], [6.44, 0.24, 13.375], [2.926, 0.73, 10.315], [0.662, 1.818, 6.867], [0.393, 9.435, 6.26], [3.767, 2.085, 8.328], [6.037, 2.273, 5.796], [2.039, 2.406, 6.291], [8.977, 3.139, 8.065], [6.831, 1.205, 8.394], [2.543, 10.036, 11.337], [0.237, 0.528, 5.961], [6.647, 10.227, 7.773], [4.456, 2.57, 5.655], [3.451, 2.866, 6.91], [8.012, 9.132, 11.227], [1.895, 8.942, 5.818], [1.703, 4.292, 11.246], [9.952, 2.892, 6.782], [6.951, 3.549, 5.284], [3.434, 4.455, 7.193], [9.718, 8.455, 5.667], [8.378, 7.651, 6.202], [5.229, 4.316, 10.399], [1.998, 3.086, 10.25], [3.227, 8.516, 6.673], [7.78, 0.258, 11.141], [0.118, 4.698, 11.401], [1.8, -0.018, 12.676], [3.613, 6.975, 6.346], [2.687, 5.484, 14.666], [4.786, 6.707, 11.35], [6.135, 9.835, 6.276], [8.857, 6.126, 10.073], [0.512, 7.299, 9.112], [8.68, 8.627, 12.595], [0.296, 9.447, 7.873], [5.799, 5.492, 6.65], [5.185, 8.214, 11.796], [1.471, 9.208, 10.448], [1.176, -0.33, 22.138], [5.011, 8.425, 21.659], [3.027, 7.771, 16.183], [-0.192, -0.326, 23.611], [5.863, 6.666, 19.898], [9.014, 1.42, 23.239], [1.176, 6.671, 22.137], [9.014, 8.419, 23.241], [0.805, 6.609, 19.826], [8.419, 3.55, 16.321], [6.236, -0.31, 19.839], [1.332, 7.932, 13.716], [5.056, 6.674, 23.617], [7.448, 6.753, 18.117], [7.868, -0.33, 23.667], [4.908, 4.843, 19.462], [2.288, 1.42, 21.855], [10.289, 4.694, 19.56], [9.943, 9.843, 14.788], [3.862, 2.973, 18.933], [-0.191, 6.673, 23.612], [7.868, 3.171, 23.666], [3.761, 8.419, 23.242], [6.425, 6.671, 22.144], [0.348, 4.282, 14.807], [10.261, 4.926, 21.654], [10.38, -0.452, 16.717], [7.536, 1.421, 21.855], [8.56, 7.097, 19.681], [3.478, 5.608, 18.406], [7.507, 3.236, 18.139], [1.176, 3.171, 22.138], [4.892, 8.576, 19.573], [7.868, 6.67, 23.668], [5.057, -0.328, 23.616], [7.537, 4.922, 21.854], [6.279, 4.909, 17.936], [5.006, 1.415, 19.57], [7.539, 8.42, 21.855], [5.057, 3.172, 23.618], [3.76, 4.92, 23.244], [0.652, 6.739, 16.224], [9.01, 0.92, 17.386], [3.761, 1.419, 23.244], [7.362, -0.343, 17.807], [8.802, 5.1, 18.184], [10.262, 8.425, 21.655], [5.01, 4.925, 21.66], [8.978, -0.231, 19.704], [-0.192, 3.172, 23.61], [2.616, 3.171, 23.666], [8.286, 6.499, 16.058], [0.92, 8.728, 18.014], [10.284, 1.328, 19.465], [1.004, -0.391, 20.109], [6.426, -0.33, 22.144], [0.82, 4.833, 17.824], [1.089, 0.808, 17.969], [8.98, 2.944, 19.419], [2.616, -0.33, 23.666], [1.942, 6.774, 18.043], [10.261, 1.425, 21.653], [2.29, 8.421, 21.851], [3.676, -0.05, 19.871], [9.012, 4.92, 23.24], [6.425, 3.171, 22.144], [5.01, 1.426, 21.66], [9.88, 5.16, 16.367], [6.208, 3.19, 19.987], [2.615, 6.67, 23.665], [9.946, 8.519, 19.561], [2.288, 4.921, 21.853], [2.123, 3.838, 12.752], [5.875, 9.619, 14.536], [0.914, 3.11, 20.032], [8.506, 7.694, 14.407], [8.91, 8.737, 17.622], [2.942, 2.898, 17.128], [2.56, 2.817, 15.158], [0.996, 9.636, 13.946], [8.778, 1.598, 12.986], [3.045, 8.133, 19.11], [6.939, 9.767, 15.894], [1.742, 9.988, 15.572], [6.189, 8.361, 17.982], [2.276, 9.914, 18.792], [8.547, 2.442, 14.713], [4.396, 6.452, 13.978], [1.875, 7.024, 15.023], [3.539, -0.406, 17.461]]}, "run_times": ["melt and quench of 2 cells with the learned potential PET-MAD, 64 runs (162 atoms): 2,296 to 6,358 s each on 4 vCPUs (AMD EPYC, Intel Xeon).", "r²SCAN relaxation, 126 runs (162 atoms): 115 to 1,462 s each on 16 vCPUs (AMD EPYC, Intel Xeon).", "HSE06 single point, 4 runs (162 atoms): 617 to 666 s each on 16 vCPUs (AMD EPYC)."]}